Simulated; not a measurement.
{"formula": "K3PaZr2Te6", "space_group": "C2/m", "property": "magnetic ground state among collinear orders", "method": {"name": "r²SCAN+rVV10", "program": "dft", "known_error": "On compounds of Ce, Yb and the actinides in our tests, it told rightly whether a magnet has a net moment or is an antiferromagnet in 29 of 41, and gave moments to 30 of 43 that have no magnetic order. Its competing phases and elements may have used any of our builds. Put on one zero, their energies agreed within 0.13 meV per atom in nine of ten, but about one magnetic run in fifty ended in another state."}, "notes": ["The moments are spins alone, and a site's is that within a sphere whose radius is about 0.4 of its atom's shortest bond.", "A label such as Te2 counts that element's sites, in the structure's order.", "The values with spin–orbit coupling rest on a further run, with no atom moved and the spins started along c. All the others leave it out.", "Few compounds of Pa have been made, so a missing competing phase is likelier than usual.", "A partly filled 5f shell has several states in r²SCAN, and a calculation can end in one that is up to 0.1 eV per atom above the lowest, with another gap and another ranking of the magnetic orders. In our tests, r²SCAN's volumes for metals with moments on uranium, plutonium or americium ran from 6% too small to 15% too large.", "DFT can miss strong correlation in the 5f bands of protactinium, so the real states at the Fermi level may be quite different.", "r²SCAN+rVV10 can give a metal moments that are too large, or that the real one lacks, and can choose the wrong order."], "caution": "Some of these results are doubtful; see the notes after them.", "values": {"magnetic_order": "antiferromagnetic", "kind_of_order_is_decided_in_this_method": false, "net_moment_μB_per_formula_unit": 0.0, "site_moments_μB": {"Pa": [1.21, -1.21], "Zr": [0.71, -0.71], "Te2": [0.03, -0.03]}, "with_spin_orbit": {"sizes_of_spin_moments_μB": {"Pa": 1.1, "Zr": 0.72}}, "without_it_on_the_same_k_points": {"sizes_of_spin_moments_μB": {"Pa": 1.21, "Zr": 0.71}}, "list_of_orders": [{"order": "parallel spins", "energy_meV_per_magnetic_atom": 0}, {"order": "the ground state's order (spins opposed in none of the Pa–Zr pairs at 4.02 Å, none of the Zr–Zr pairs at 4.07 Å and all at 8.58 Å)", "energy_meV_per_magnetic_atom": 0.2}, {"order": "spins opposed in none of the Pa–Zr pairs at 4.02 Å, half of the Zr–Zr pairs at 4.07 Å and half at 8.58 Å", "energy_meV_per_magnetic_atom": 23}]}, "structure": {"cell": {"a": 7.39, "b": 12.696, "c": 8.646, "beta": 106.07}, "sites": [["K", "2a", 0, 0, 0], ["K", "4g", 0, 0.3419, 0], ["Pa", "2d", 0, 0.5, 0.5], ["Zr", "4h", 0, 0.1831, 0.5], ["Te", "4i", 0.2156, 0, 0.6979], ["Te", "8j", 0.2485, 0.3298, 0.7172]], "relaxed_in": "r²SCAN+rVV10", "starting_structure": "a calculated one from the Alexandria database"}, "ground_state": {"method": "r²SCAN+rVV10", "program": "dft", "energy_above_hull_meV_per_atom": 42}, "notes_on_the_results": {"notes": ["By their coarse meshes of k-points, the list's energies can be several meV off.", "The moments on protactinium are the spins alone, without the orbital moment, which opposes the spin and is usually as large or larger. The real moments on protactinium, and their order, may be quite different, and in many such metals they vanish.", "The magnetic order is undecided, since the lowest states are too close to rank with confidence. One of them has a net moment of 3.9 μB per formula unit, and the values are for another. Spins are parallel out to 8.41 Å, and opposed in all of the Zr–Zr pairs at 8.58 Å and in all of the Pa–Pa pairs at 8.65 Å. The spins form alternating (001) layers, 8.3 Å apart.", "This is the lowest state found from 13 collinear starts. The list's distances and energies, per Pa or Zr atom, are from rougher runs with fewer k-points, on the structure relaxed from parallel spins. With the full k-points, and relaxed only where that promised a gain, this state lies 0.7 meV per Pa or Zr atom below parallel spins. Relaxing this order promised next to no gain, so its structure is the one to which the parallel start relaxed. The list leaves out further states, from +31 up.", "The ground state's bands, in r²SCAN+rVV10, touch or overlap only slightly, and that functional can close a real gap."]}}